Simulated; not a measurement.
{"fragment": "NH2NH", "formula": "H3N2", "covered_by": "Br*, 4 in the cell, or 3.6 a nm²", "face": "Mo(110)", "about": "Part of a network of reactions for the thermal atomic layer deposition of Mo on itself. The slab was cut from the crystal at rev-vdW-DF2's lattice (a = 3.149 Å), and is 6.7 Å thick, with its lowest 50% of atoms held. In rev-vdW-DF2's tests of this slab with Cl, CO and an adatom, a finer k-mesh than the energies' moved an energy of adsorption by up to 0.03 eV (1.5%), a wider cell (where the site was the same) by 0.02 eV (0.8%), and more held layers by 0.02 eV (0.9%), where the percentages are of those energies' mean size. ", "method": "Plane-wave PAW DFT in our DFT code. rev-vdW-DF2 made the structures and vibrations, from starts that learned potentials proposed, and r²SCAN+rVV10, optB88-vdW and RPBE are single points on those structures. optB88-vdW is close kin to rev-vdW-DF2, so their agreement shows little. RPBE has no dispersion, so it binds large fragments too weakly, to the slab and to each other. A star marks what is adsorbed. Energies are electronic, with no zero-point energy unless they say so. PET-MAD ran with D3 dispersion. The slab is Mo64, with its lowest 32 atoms held, in a cell of 1.12 nm² by 22.5 Å, with a dipole correction. Its k-mesh is 2×2 shifted for structures and 3×3 for energies, which are extrapolated from a Gaussian smearing of 0.2 eV. Each energy had a search for lower electronic states. rev-vdW-DF2's also tested for a magnet, and the other methods have spin only where it found one. In a bond or a structure the slab's atoms are marked (s) and the layer's (l), and z is from the slab's highest atom under the layer alone. Atoms count as bonded within 1.22 times the sum of their covalent radii plus 0.1 Å, and hollows of different stacking aren't told apart. Wavenumbers are with the slab held still, so by the reduced mass the stretch of a bond to one of its atoms is too low, by up to about half where that atom is much the lighter. The layer is held still too, so the stretch of a heavy atom's bond to one of its light atoms can be several times too low. The layer's copies are spectators, and whatever the equation names is added to them. Every structure has that same count, which stay whole on the slab but are arranged anew, and its energy is taken against the layer alone, as its own search arranged it, which needn't be the lowest way. What is added can squeeze the spectators into the rest of a small cell, which can cost more than on a wide face at this coverage. Only a metal atom that is added, bare or in a complex, may bond to spectators, and not if one of its ligands is their like. Any other bond to one counts as another species, and so as another step. Whether such a layer would form, or last at a process's temperature, isn't tested here.", "the_layer_alone_in_rev-vdW-DF2": {"copies_by_their_bonds": {"Br to 3 Mo": 4}}, "known_errors": ["Against 9 binding energies of H, O and small molecules on Ru, Rh and Ir, derived from measurements, the mean absolute error was 0.33 eV (29% of the mean size) in rev-vdW-DF2, 0.49 (43%) in r²SCAN+rVV10, 0.33 (29%) in optB88-vdW and 0.29 (25%) in RPBE. In rev-vdW-DF2, all of them were too strong. RPBE's error is mostly that of NH₃ and two alkanes, which it binds too weakly or not at all. In rev-vdW-DF2, 7 differences between them of over 0.2 eV (0.61 on average) were 25% off, and 100% had the right sign. So rev-vdW-DF2 missed our pass mark (0.2 eV and 25%, with differences under 50% off and 85% right in sign). Trends between faces are barely tested. No measured case had a halogen, a precursor or a large ligand, or was on Mo or a compound.", "That check is of clean faces. Among spectators only two values were checked, water's binding among O on Ru and CO's barrier to burning among O on Rh (with 0.44 of a layer, against the measured 0.5), and the mean absolute error was 0.18 eV (20% of the mean size) in rev-vdW-DF2, 0.33 (37%) in r²SCAN+rVV10, 0.18 (21%) in optB88-vdW and 0.27 (30%) in RPBE. These are too few for a pass.", "A lower arrangement may exist. A fragment that is no step's reactant has seldom had such a start.", "Of 161 random states and tops on covered faces, a search twice as long from another seed found one lower by over 0.1 eV for 29 (18%), by 1.12 eV at most, and only a higher one for 25. It found one for 1 of the 2 that had none.", "In 14 random cases with no spin in the narrower cells, VASP's r²SCAN+rVV10 gave the saddles' heights over their two ends within 0.008 eV of this program's on average (1.0% of their mean size), and 0.04 eV at worst."], "search": "The learned potential PET-MAD relaxed 72 starts, and then 32 changes to the lowest. Another learned potential relaxed the lowest again. DFT relaxed 3 of the proposed structures.", "reaction": "2 NH3(g) → NH2NH* + 1.5 H2(g)", "its_energy_eV": {"covered": {"rev-vdW-DF2": -0.18, "r²SCAN+rVV10": -0.13, "optB88-vdW": -0.22, "RPBE": 0.83, "range": "1.05 eV, 309% of their mean size (0.09 eV without RPBE)", "signs": "differ, but only by RPBE's"}, "clean": {"rev-vdW-DF2": -0.38, "r²SCAN+rVV10": -0.35, "optB88-vdW": -0.4, "RPBE": 0.56}}, "rise_from_the_clean_face_eV": {"rev-vdW-DF2": 0.2, "r²SCAN+rVV10": 0.22, "optB88-vdW": 0.18, "RPBE": 0.27, "range": "0.09 eV, 41% of their mean size (0.04 eV without RPBE)", "signs": "agree"}, "in_rev-vdW-DF2": {"bonded": "N to 2 Mo; N to 1 Mo", "bonded_on_the_clean_face": "N to 2 Mo; N to 1 Mo", "bonds_to_the_slab_Å": {"N1–Mo(s)": [2.12, 2.22], "N3–Mo(s)": [2.27]}, "own_bonds_Å": {"N1–H2": 1.03, "N1–N3": 1.46, "N3–H4": 1.03, "N3–H5": 1.03}, "bader_charge_e": -0.48, "bader_charges_e": {"N1": -0.83, "H2": 0.35, "N3": -0.74, "H4": 0.37, "H5": 0.37}, "work_function_eV": {"the_layer_alone": 4.43, "with_it": 3.92}, "wavenumbers_cm-1": "180 207 354 382 476 576 693 871 1047 1195 1298 1545 3245 3297 3336", "to_the_nearest_spectators_Å": ["H4–Br(l) 3.31", "H5–Br(l) 3.35", "N1–Br(l) 3.44"], "structure_Å": "N1 0.00 0.00 1.70; H2 -0.02 0.62 2.52; N3 -0.17 -1.39 2.11; H4 -1.04 -1.50 2.65; H5 0.64 -1.72 2.67; Mo(s) -1.17 0.43 -0.02; Mo(s) 1.52 0.34 0.12; Mo(s) -0.22 -2.23 0.00; Br(l) -3.30 -3.85 2.10; Br(l) 3.65 -3.06 2.12; Br(l) 3.17 1.28 2.11"}, "run_times": ["a search for a fragment's layers with the learned potential PET-MAD (78 atoms): 1,186 s on 16 vCPUs (AMD EPYC).", "anneals by molecular dynamics, and relaxations with a learned potential, and not DFT (68 atoms): 87 s on one shared H100.", "relaxations with a learned potential, and not DFT, 2 runs (68 to 73 atoms): 1 s each on one shared H100.", "rev-vdW-DF2 relaxation of a slab in our DFT code, 7 runs (68 to 73 atoms): 43 to 128 s each on 16 vCPUs (AMD EPYC, Intel Xeon).", "rev-vdW-DF2 single point on a slab in our DFT code, with a search for lower electronic states, 3 runs (68 to 73 atoms): 23 to 528 s each on 16 vCPUs (AMD EPYC, Intel Xeon).", "a search for a fragment's poses with the learned potential PET-MAD (69 atoms): 88 s on 16 vCPUs (AMD EPYC).", "a search for a fragment's poses among spectators with the learned potential PET-MAD (73 atoms): 145 s on 16 vCPUs (AMD EPYC).", "r²SCAN+rVV10 single point on a slab in our DFT code, with a search for lower electronic states, 2 runs (68 to 73 atoms): 98 to 124 s each on 16 vCPUs (AMD EPYC).", "optB88-vdW single point on a slab in our DFT code, with a search for lower electronic states, 2 runs (68 to 73 atoms): 29 to 42 s each on 16 vCPUs (AMD EPYC).", "RPBE single point on a slab in our DFT code, with a search for lower electronic states, 2 runs (68 to 73 atoms): 28 to 67 s each on 16 vCPUs (AMD EPYC).", "rev-vdW-DF2 force constants of an adsorbate by finite differences in our DFT code (73 atoms): 949 s on 16 vCPUs (AMD EPYC)."]}